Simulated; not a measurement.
{"formula": "CdSiO3", "space_group": "P2_1/c", "property": "relaxed structure and ground state", "method": {"name": "r²SCAN", "program": "dft", "in_general": "The crystal is relaxed with density functional theory in a plane-wave PAW code, using r²SCAN, a meta-GGA functional, with spin. DFT starts from a learned potential's guess (PET-MAD or PET-OMat) where that lies near the starting structure, and from the starting structure too where the guess goes far. A few collinear magnetic orders are tried wherever a moment survives, and the relaxation keeps the starting symmetry unless such an order lowers it. All this is at 0 K, for perfectly ordered crystals, without zero-point energy, spin–orbit coupling, a Hubbard U or long-range dispersion forces."}, "values": {"volume_Å3_per_atom": 12.72, "density_g_per_cm3": 4.92, "formation_energy_eV_per_atom": -2.365, "cohesive_energy_eV_per_atom": 5.22, "band_gap_eV": 3.32, "least_direct_gap_eV": 3.37, "magnetic_order": "none"}, "structure": {"cell": {"a": 6.977, "b": 7.279, "c": 15.084, "beta": 94.83}, "sites": [["Cd", "4e", 0.0121, 0.1241, 0.2485], ["Cd", "4e", 0.2506, 0.6282, 0.5996], ["Cd", "4e", 0.2538, 0.1203, 0.6017], ["Si", "4e", 0.2385, 0.1615, 0.91], ["Si", "4e", 0.2393, 0.5891, 0.9103], ["Si", "4e", 0.4536, 0.6238, 0.3014], ["O", "4e", 0.0425, 0.1239, 0.8463], ["O", "4e", 0.0419, 0.6291, 0.8486], ["O", "4e", 0.2261, 0.1198, 0.0132], ["O", "4e", 0.2309, 0.6289, 0.0145], ["O", "4e", 0.2984, 0.1243, 0.4003], ["O", "4e", 0.3049, 0.6242, 0.2136], ["O", "4e", 0.3173, 0.1254, 0.2044], ["O", "4e", 0.415, 0.6979, 0.8664], ["O", "4e", 0.4155, 0.0548, 0.8657]], "relaxed_in": "r²SCAN", "starting_structure": "a measured one from the Crystallography Open Database", "before_relaxation": {"space_group": "P2_1/c", "cell": {"a": 6.946, "b": 7.256, "c": 15.07, "beta": 94.79}, "sites": [["Cd", "4e", 0.0123, 0.1239, 0.2485], ["Cd", "4e", 0.2496, 0.6279, 0.5987], ["Cd", "4e", 0.2537, 0.1199, 0.6015], ["Si", "4e", 0.2385, 0.1612, 0.9101], ["Si", "4e", 0.2394, 0.5902, 0.9106], ["Si", "4e", 0.4539, 0.6233, 0.3014], ["O", "4e", 0.0431, 0.1232, 0.8463], ["O", "4e", 0.0428, 0.6305, 0.8491], ["O", "4e", 0.2259, 0.1201, 0.0132], ["O", "4e", 0.2314, 0.6289, 0.0148], ["O", "4e", 0.2977, 0.1239, 0.4004], ["O", "4e", 0.3046, 0.6241, 0.2141], ["O", "4e", 0.3173, 0.1255, 0.2045], ["O", "4e", 0.4158, 0.6982, 0.8667], ["O", "4e", 0.4167, 0.0551, 0.8659]]}}, "measured": ["Measured at an unlisted temperature: a = 6.946 Å, b = 7.256 Å, c = 15.070 Å and β = 94.79° (Weil, Acta Crystallographica E, 2005; COD 2206022). The relaxed volume is 0.8% larger. In the measured cell, the relaxed fractional coordinates put every atom within 0.02 Å of its measured place."], "notes_on_the_results": {"notes": ["Relaxed CdSiO₃: space group P2_1/c, 60 atoms in the primitive cell, 12.72 Å³ per atom, 4.92 g/cm³", "Neighbours: Cd1, Cd2 and Cd3 have 6 O at 2.18 to 2.50 Å [CdO₆ octahedron, uneven bonds, angles 64 to 109°; more O from 2.91 Å]. Si1, Si2 and Si3 have 4 O at 1.60 to 1.66 Å [SiO₄ tetrahedron, angles 102 to 122°]. O1, O2, O6 and O7 have 1 Si at 1.61 to 1.63 Å and 3 Cd at 2.25 to 2.50 Å. O3 and O4 have 1 Si at 1.60 Å and 2 Cd at 2.18 to 2.31 Å. O5 has 2 Si at 1.62 Å (148° apart). O8 and O9 have 2 Si at 1.64 to 1.66 Å (140 to 141° apart) and 1 Cd at 2.39 to 2.40 Å. The shortest Cd–Si distance is 3.05 Å, Si–Si 3.11 Å and Cd–Cd 3.44 Å.", "Formation energy: −2.365 eV per atom, from hcp Cd (space group P6_3/mmc), Si (space group Fd-3m) and O₂ molecules.", "Magnetism: no moments survive from a start with parallel spins.", "Band gap (r²SCAN): 3.32 eV, indirect, from a point near k = (0.46, 0, 0.33) to Γ. The least direct gap is 3.37 eV, at Γ. Here k is in the reciprocal axes of the conventional cell."]}, "run_times": {"this_calculation": ["The learned potential PET-MAD, first guess at the structure, which DFT may not use (60 atoms): 13 s on 4 vCPUs (Intel Xeon).", "r²SCAN single point, 2 runs (60 atoms): 86 s (18 k-points, spin-polarised) and 86 s (60 k-points) on 4 vCPUs (Intel Xeon).", "r²SCAN relaxation (60 atoms, 18 k-points, 5 steps): 58 s on 4 vCPUs (AMD EPYC).", "r²SCAN single point with band energies, 2 runs (60 atoms, 18 k-points): 24 s (bands at 11 k-points) and 75 s (bands at 60 k-points) on 16 vCPUs (AMD EPYC).", "r²SCAN single point with band energies (60 atoms, 18 k-points, bands at 11 k-points): 53 s on 4 vCPUs (AMD EPYC).", "Together these used 46 vCPU-minutes."]}}